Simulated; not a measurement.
{"formula": "PtAuIn4", "space_group": "P4/mmm", "property": "optical response and colour of a metal", "method": {"name": "r²SCAN", "program": "dft", "known_error": "In our tests on 21 metals, its reflectance near 633 nm missed the measured one by 4 percentage points in the median, but by 19 to 28 in copper, TiN and AuAl₂, and in an earlier test by 38 in VN."}, "notes": ["The spectrum is that of independent particles, without local fields or spin–orbit coupling. The free electrons' damping isn't calculated, but taken as 0.1 eV. The transitions between bands are smeared by 0.1 eV, and their lifetimes, which would smooth peaks and dips, are left out.", "A reflectance is a flat surface's at normal incidence, and the colour is that of its mirror reflection in daylight. They and ε are means over polarisations. The film is free-standing and has that mean ε, and the sunlight is AM1.5G. The sphere is far smaller than the wavelength, and a value for a range is a mean over photon energy. The dip is the lowest clear local minimum from 390 to 750 nm, and its place is only rough.", "The lowest plasmon is taken as the first energy at which ε₁ rises through zero with an ε₂ under 2, or under 5 if that zero is sharp. The strongest peak of energy loss can lie far higher. Over 8 eV ε₁ often grazes zero, so the plasmon can be many eV wide, and another zero could have counted. Its energy hasn't been tested against measurement."], "values": {"unscreened_plasma_energy_of_free_electrons_eV": 7.53, "least_unscreened_plasma_energy_over_polarisations_eV": 7.36, "polarisation_of_plasmon_and_onset": "none, as they are those of the mean ε", "lowest_plasmon_eV": 11.02, "interband_onset_eV": null, "reflectance_percent": {"450 nm": 65, "550 nm": 48, "633 nm": 62, "650 nm": 65}, "permittivity_at_633_nm": {"ε1": -7.4, "ε2": 9.8}, "dip_in_reflectance": {"wavelength_nm": 550, "reflectance_percent": 48}, "interband_ε2": {"0.5 eV": 39, "0.75 eV": 27, "1 eV": 21, "1.25 eV": 15, "1.5 eV": 10, "2 eV": 9.3, "3 eV": 11, "5 eV": 4.3}, "plasmonic_quality_−ε1/ε2_at_633_nm": 0.75, "colour_CIELAB": {"L*": 78, "a*": 10, "b*": -11, "C*": 15}, "sunlight_absorbed_by_an_opaque_piece_percent": 26, "daylight_through_a_10_nm_film_percent": 32, "width_of_hyperbolic_range_eV": 0.0, "absorption_of_a_small_sphere_in_water_um2_per_um3": {"400 to 700 nm": 16, "700 to 1350 nm": 3.2}, "mean_interband_ε2_from_800_to_2500_nm": 21}, "structure": {"cell": {"a": 4.575, "c": 6.502}, "sites": [["Pt", "1a", 0, 0, 0], ["Au", "1d", 0.5, 0.5, 0.5], ["In", "4i", 0, 0.5, 0.2421]], "relaxed_in": "r²SCAN", "starting_structure": "a calculated one from the Alexandria database"}, "ground_state": {"method": "r²SCAN", "program": "dft", "energy_above_hull_meV_per_atom": 1, "magnetic_order": "none"}, "notes_on_the_results": {"notes": ["The free electrons' plasma energy is 7.53 eV (7.6 across c and 7.4 along c). With the transitions between bands, the lowest plasmon lies at 11.02 eV, where the mean ε₁ rises through zero and ε₂, with the free electrons' part, is 1.3.", "Up to 8 eV, the mean ε₂ of the transitions between bands has a local peak of 21 at 2.6 eV. It is already over 1 at 0.3 eV, the lowest energy that is looked at, so no onset is given. A clear window, in which it stays under 1 just above the plasmon, is looked for only where the plasmon lies under 5 eV.", "Between 0.5 and 5 eV, a small sphere of it in water absorbs with its most prominent peak at 2.08 eV, where its cross-section for each volume is 21 μm² per μm³ and ε is −4.9 + 10i for the polarisation that absorbs most. By 5 eV that cross-section has risen further, to 113. The sphere's plasmon needs ε₁ near −3.5 and a small ε₂.", "From 2.31 eV to 2.39 eV, ε₁ is negative for one polarisation and positive for another. But to count as hyperbolic it has to be larger in size than ε₂ in both, and no such range is 0.05 eV wide. Within that stretch it comes nearest at 2.36 eV, where ε is −0.75 + 17i across c and 0.24 + 16i along c."]}, "run_times": {"this_property": ["r²SCAN single point with independent-particle optics (6 atoms, 490 k-points, 245-point k-mesh for the optics, 90 bands, k·p interpolation between the k-points): 47 s on 4 vCPUs (AMD EPYC)."]}}